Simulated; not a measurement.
{"material": "amorphous Fe₄₂Co₃₁Mo₁₅Ta₁₂", "nominal_atomic_percent": {"Co": 31.0, "Fe": 42.0, "Mo": 15.0, "Ta": 12.0}, "how_its_cells_were_made": "The learned potential PET-OMat-S 1.0 cooled 4 melts of about 100 atoms (starting temperature 1900 to 2000 K) at 15 to 140 K/ps, with its pressure corrected to DFT's, to 45% of their starting temperature, and then to 300 K in a few ps. VASP, in r²SCAN at one k-point, with collinear spin from a ferromagnetic start, then relaxed each glass's atoms and volume at 0 K. So fast a quench leaves more disorder than a real glass has, and the composition may really crystallise or unmix.", "cell": "Number 2 of 4. One cell's values scatter about the glass's.", "atoms_in_the_cell": {"Co": 32, "Fe": 43, "Mo": 15, "Ta": 12}, "structure": {"method": "A learned potential's quench, relaxed in r²SCAN by VASP.", "cubic_cell_side_angstrom": 10.961, "positions_angstrom": {"Co": [[6.79, 2.33, 2.34], [2.22, 4.93, 2.69], [3.54, 8.07, 4.19], [3.57, 9.93, 5.94], [2.94, 3.53, 6.66], [8.47, 3.89, 3.33], [1.63, 3.63, 0.63], [1.66, 8.43, 5.8], [8.58, 2.91, 1.08], [3.46, 2.24, 0.33], [4.51, 5.86, 2.56], [8.19, 4.19, 10.25], [0.57, 0.25, 2.19], [7.29, 2.1, 4.66], [6.45, 7.64, 7.37], [9.61, 7.85, 0.37], [7.64, 5.83, 8.2], [8.56, 8.31, 6.11], [1.33, 1.25, 0.11], [1.03, 2.07, 6.78], [0.08, 10.13, 10.59], [10.12, 0.74, 6.62], [6.48, 4.63, 1.23], [6.62, 10.88, 3.32], [8.81, 10.01, 10.04], [0.75, 8.83, 1.57], [7.66, 0.62, 0.93], [7.92, 1.71, 6.98], [6.36, 10.79, 10.12], [1.76, 0.03, 8.72], [5.76, 5.19, 9.73], [9.54, 9.85, 1.68]], "Fe": [[5.34, 8.49, 2.66], [9.92, 1.05, 0.5], [4.55, 3.39, 1.96], [1.38, 3.48, 4.6], [6.71, 8.44, 9.59], [4.03, 7.62, 6.61], [9.87, 5.77, 9.63], [4.3, 10.41, 3.64], [4.66, 7.23, 9.05], [6.23, 4.28, 3.82], [8.91, 7.85, 8.63], [5.66, 0.38, 5.83], [0.51, 1.16, 4.38], [5.02, 1.76, 3.65], [4.66, 9.23, 10.96], [5.39, 6.98, 0.55], [2.9, 10.77, 1.52], [2.56, 7.19, 10.2], [9.72, 7.41, 2.7], [2.5, 2.03, 2.65], [7.96, 8.85, 3.58], [9.52, 5.59, 6.98], [2.34, 9.56, 10.49], [9.12, 5.31, 1.55], [5.25, 0.37, 1.38], [0.33, 7.93, 9.82], [1.37, 10.71, 6.32], [8.23, 1.46, 9.56], [5.4, 6.59, 4.57], [3.93, 0.54, 9.91], [7.69, 4.1, 6.07], [3.48, 1.08, 7.45], [7.02, 6.63, 2.45], [2.33, 8.57, 8.07], [1.1, 5.13, 9.68], [1.96, 9.94, 3.79], [5.9, 1.15, 8.26], [10.47, 3.33, 10.58], [1.24, 7.39, 3.4], [10.72, 5.3, 3.82], [0.75, 4.49, 6.87], [0.69, 6.81, 7.74], [10.53, 0.96, 8.97]], "Mo": [[6.0, 2.5, 10.75], [3.01, 1.37, 5.09], [1.8, 2.76, 9.05], [5.35, 2.72, 6.2], [7.71, 6.52, 10.74], [8.3, 10.77, 5.36], [4.31, 3.21, 8.82], [6.93, 3.47, 8.38], [3.02, 7.7, 1.64], [7.64, 10.15, 7.75], [2.98, 5.5, 8.2], [9.77, 3.31, 8.09], [3.86, 3.95, 4.37], [10.48, 9.58, 4.32], [10.54, 7.21, 5.42]], "Ta": [[3.61, 5.01, 0.17], [10.56, 9.4, 7.57], [9.83, 3.02, 5.27], [10.93, 3.11, 2.35], [2.4, 5.96, 5.36], [7.99, 6.24, 4.78], [5.3, 5.31, 6.78], [4.81, 9.73, 8.12], [0.63, 6.09, 1.07], [9.04, 0.96, 3.09], [6.01, 8.93, 5.3], [7.2, 9.11, 1.1]]}}, "density": {"method": "The volume that VASP's r²SCAN gave after the learned potential's quench.", "known_error": "Against 31 measured amorphous metals it was 3% high on average, and its root-mean-square error in a change was 9%.", "g_per_cm3": 9.96}}